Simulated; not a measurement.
{"what": "The passage of one Sn atom through monolayer 1H-MoSe₂ with one Mo vacancy.", "series": ["Metals through monolayer 1H-MoSe₂ with one Mo vacancy (the metal changes)", "Sn through openings in monolayer 1H-MoSe₂ (the opening changes)", "Sn through sheets with one metal vacancy (the sheet changes)"], "method": "Plane-wave PAW DFT in our DFT code, with a smooth cutoff about 450 eV, Gaussian smearing of 0.01 eV, a dipole correction and a search for lower electronic states at each minimum and top. Structures, and every value that names no other method, are from r²SCAN+rVV10 on Γ alone, at its own lattice constant. The values of HSE06+rVV10, rev-vdW-DF2, RPBE are single points at those structures, and not their own minima or saddles. HSE06's rVV10 has our DFT code's own fitted damping. RPBE has no dispersion. Each value under energies includes the change that r²SCAN+rVV10 gave on a Γ-centred 3×3 k-mesh. The periodic cell is neutral, with one guest, and the sheet free-standing, with no substrate, metal film or field. Energies are static, with no zero-point or thermal terms, and with collinear spin and no spin–orbit coupling.", "search": "The learned potential PET-MAD-S 1.6 proposed the structures: it dropped the atom on up to ten spots of each face (or of one, where they're alike) and put it at 16 random places in the sheet, all within 2.5 Å of the defect's middle, and relaxed 2 ways through, of which 1 had its minima relaxed in DFT. The minima and tops given here were then relaxed in r²SCAN+rVV10, with every atom free and the cell fixed, the tops by a climbing elastic band. The atom was also dropped into the widest channel in r²SCAN+rVV10 itself. The path is the lowest over all those hops, which may be joined through copies by symmetry. Hops that looked far lower than the highest weren't climbed. No path was tried on which the atom stays behind in place of one of the sheet's, so a lower route may exist.", "lab_check": "The barriers are unchecked, as we found no measured one for a metal's passage through a known opening. Against related measurements, mostly on supported sheets or bulk crystals, r²SCAN+rVV10 missed two of our marks. Taking a top under the free atom's energy plus 0.3 eV as passable, it gave 4 of 5 reported outcomes (3 of them inferred with DFT's help), but not the only one that was blocked, Au at bilayer silica. For K on graphene it gave a binding 46% (0.46 eV) stronger, and a height just over 7% lower, than those on graphite, against marks of 25% and 7%. It met our marks on 6 bond lengths in graphene's holes (1.2% off on average; 4 are EXAFS fits of N-doped carbon powders) and on adatoms' sites and magnetism (5 of 6 right, but not Co's site).", "known_errors": "The search can miss a lower path or minimum. A second one, with other random starts and twice the effort, moved 5 of 58 random cases' barriers by over 0.1 eV: one down by 0.4 eV (53%), and four up by 8 to 14%. Another learned potential led DFT to a barrier over 0.1 eV lower in 2 of 27 (by 4 to 5%), and to such a deeper minimum in 1 of 28 (by 7% of its binding). Cells about twice as large moved 10 barriers by 0.05 eV on average (1.5% of their mean, but 45% of the smallest), and their binding energies by up to 7%, though the cases that depend most on the k-mesh weren't among them. In 4 cases VASP, on the same structures, differed by up to 0.02 eV in the barrier (at most 8%) and up to 0.13 eV in the binding energy (29% of that one).", "definitions": "A minimum counts if the guest has pulled none of the sheet's atoms from its place and lies within 3.3 Å of the defect's axis, or else only where no other was found. A landing is the lowest such one that an atom dropped from that side relaxed into, which can lie within the sheet, or at which the proposed paths stopped at over 2.2 Å from the middle on that side, if the way from there has the same top. A barrier is the path's top over that landing, so it leaves out the energy to get away again afterwards. The binding energy is the free atom's and the empty sheet's, less that of the deepest minimum that counts, which needn't lie on the path. A height is over the sheet's middle plane, as that lies about the atom. The solid metal is β-Sn.", "empty_sheet": {"cell": "Mo26Se54", "unstrained_lattice_constant_A": 3.304, "faces_are_alike": true, "widest_straight_channel_radius_to_the_nuclei_A": 1.9, "cell_moment_muB": {"r²SCAN+rVV10": 4.0, "HSE06+rVV10": 4.0, "rev-vdW-DF2": 4.0, "RPBE": 4.0}, "highest_filled_and_lowest_empty_level_from_the_upper_vacuum_eV": {"r²SCAN+rVV10": [-5.33, -4.96], "HSE06+rVV10": [-5.62, -4.79]}, "about": "This is the lowest form that was found from starts near the plain cut. One whose atoms have hopped to other sites could be lower.", "largest_move_as_the_opening_relaxed_A": 0.11}, "free_atom_moment_muB": {"r²SCAN+rVV10": 2.0, "HSE06+rVV10": 2.0, "rev-vdW-DF2": 2.0, "RPBE": 2.0}, "outcome": "A trap lies on the path, out of which the atom has to climb about 2.1 eV in r²SCAN+rVV10, more than the barrier from above. In r²SCAN+rVV10 the opening holds the atom 4.2 eV more tightly than the perfect sheet does, so getting away costs more than passing.", "energies": {"barrier_from_above_eV": {"r²SCAN+rVV10": 0.52, "HSE06+rVV10": 0.27, "rev-vdW-DF2": 0.5, "RPBE": 0.63}, "binding_energy_eV": {"r²SCAN+rVV10": 5.27, "HSE06+rVV10": 5.99, "rev-vdW-DF2": 4.8, "RPBE": 3.94}, "top_over_the_free_atom_eV": {"r²SCAN+rVV10": -3.22, "HSE06+rVV10": -3.72, "rev-vdW-DF2": -3.06, "RPBE": -2.23}, "top_over_the_deepest_minimum_eV": {"r²SCAN+rVV10": 2.05, "HSE06+rVV10": 2.26, "rev-vdW-DF2": 1.73, "RPBE": 1.71}, "deepest_minimum_over_the_solid_metal_eV": {"r²SCAN+rVV10": -1.88}, "top_over_the_solid_metal_eV": {"r²SCAN+rVV10": 0.17}, "deepest_minimum_over_an_adatom_on_the_perfect_sheet_eV": {"r²SCAN+rVV10": -4.16, "HSE06+rVV10": -4.87, "rev-vdW-DF2": -3.69, "RPBE": -3.36}, "top_over_an_adatom_on_the_perfect_sheet_eV": {"r²SCAN+rVV10": -2.11, "HSE06+rVV10": -2.61, "rev-vdW-DF2": -1.95, "RPBE": -1.64}}, "agreement": {"barrier_from_above": "The 4 functionals span 0.36 eV (69% of r²SCAN+rVV10's value), and agree on the sign.", "binding_energy": "The 4 functionals span 2.05 eV (39% of r²SCAN+rVV10's value), and agree on the sign.", "top_over_the_free_atom": "The 4 functionals span 1.49 eV (46% of r²SCAN+rVV10's value), and agree on the sign."}, "landing_from_above": {"height_A": 2.93, "nearest_neighbours_A": {"Se": [2.61, 2.61, 2.62]}, "guest_hirshfeld_moment_muB": 0.05, "guest_bader_charge_e": 0.87, "largest_move_of_a_sheet_atom_A": 0.61, "cell_moment_muB": {"r²SCAN+rVV10": 2.0, "HSE06+rVV10": 2.0, "rev-vdW-DF2": 2.0, "RPBE": 2.0}, "highest_filled_and_lowest_empty_level_from_the_upper_vacuum_eV": {"r²SCAN+rVV10": [-5.1, -4.75], "HSE06+rVV10": [-5.39, -4.61]}}, "deepest_minimum": {"height_A": 0.0, "nearest_neighbours_A": {"Se": [2.65, 2.65, 2.65, 2.65, 2.71, 2.71]}, "guest_hirshfeld_moment_muB": 0.05, "guest_bader_charge_e": 1.31, "largest_move_of_a_sheet_atom_A": 0.27, "cell_moment_muB": {"r²SCAN+rVV10": 2.0, "HSE06+rVV10": 2.0, "rev-vdW-DF2": 2.0, "RPBE": 2.0}, "highest_filled_and_lowest_empty_level_from_the_upper_vacuum_eV": {"r²SCAN+rVV10": [-5.22, -4.9], "HSE06+rVV10": [-5.48, -4.71]}}, "top_of_the_path": {"height_A": 1.76, "nearest_neighbours_A": {"Se": [2.48, 2.48, 2.48]}, "guest_hirshfeld_moment_muB": 0.1, "guest_bader_charge_e": 1.06, "largest_move_of_a_sheet_atom_A": 0.77, "cell_moment_muB": {"r²SCAN+rVV10": 2.0, "HSE06+rVV10": 0.0, "rev-vdW-DF2": 2.0, "RPBE": 2.0}, "highest_filled_and_lowest_empty_level_from_the_upper_vacuum_eV": {"r²SCAN+rVV10": [-4.91, -4.52], "HSE06+rVV10": [-5.13, -4.45]}, "energy_of_bending_the_sheet_alone_eV": 1.41}, "path": {"about": "From above to below, in r²SCAN+rVV10, without the finer mesh. Energies count from the landing from above, and the images' include the smearing's entropy.", "steps": [{"minimum_eV": 0.0, "height_A": 2.93, "nearest_neighbours_A": {"Se": [2.61, 2.61, 2.62]}}, {"hop": "climbed", "top_eV": 0.55, "images_height_A": [2.93, 1.76, 1.05, 0.49, 0.19, 0.0], "images_eV": [0.0, 0.55, -0.24, -1.09, -1.42, -1.51], "images_cell_moment_muB": [2.0, 2.0, 2.0, 2.0, 2.0, 2.0]}, {"minimum_eV": -1.51, "height_A": 0.0, "nearest_neighbours_A": {"Se": [2.65, 2.65, 2.65, 2.65, 2.71, 2.71]}}, {"hop": "a copy of another by symmetry", "top_eV": 0.55, "images_height_A": [-0.0, -0.19, -0.49, -1.05, -1.76, -2.93], "images_eV": [-1.51, -1.42, -1.09, -0.24, 0.55, 0.0], "images_cell_moment_muB": [2.0, 2.0, 2.0, 2.0, 2.0, 2.0]}, {"minimum_eV": 0.0, "height_A": -2.93, "nearest_neighbours_A": {"Se": [2.61, 2.61, 2.62]}}], "crosses_this_far_from_the_axis_A": 0.0}, "structures": {"about": "Cartesian positions in Å, from r²SCAN+rVV10, of the guest and of 24 of the sheet's atoms about its way.", "cell": [[14.866, 8.583, 0.0], [-14.866, 8.583, 0.0], [0.0, 0.0, 17.0]], "empty": ["Mo 3.31 0.01 0.00", "Se 4.94 -0.96 1.66", "Se 4.94 -0.96 -1.66", "Se -3.25 1.88 1.64", "Se -3.25 1.88 -1.64", "Se 1.57 -0.91 1.59", "Se 1.57 -0.91 -1.59", "Mo -1.61 2.92 0.00", "Se 0.03 1.91 1.59", "Se 0.03 1.91 -1.59", "Mo 1.69 2.92 0.00", "Se 3.31 1.91 1.66", "Se 3.31 1.91 -1.66", "Mo -1.68 -2.93 0.00", "Se 0.00 -3.82 1.66", "Se 0.00 -3.82 -1.66", "Mo 1.65 -2.88 0.00", "Se 3.30 -3.80 1.66", "Se 3.30 -3.80 -1.66", "Se -4.98 -0.98 1.67", "Se -4.98 -0.98 -1.67", "Mo -3.33 -0.07 0.00", "Se -1.64 -0.98 1.59", "Se -1.64 -0.98 -1.59"], "landing_from_above": ["Sn 0.00 -0.04 3.12", "Mo 3.41 0.00 0.07", "Se 5.10 -0.98 1.66", "Se 4.97 -0.95 -1.67", "Se -3.35 1.94 1.72", "Se -3.27 1.88 -1.59", "Se 2.03 -1.15 1.91", "Se 1.66 -0.91 -1.43", "Mo -1.68 2.90 0.09", "Se 0.00 2.29 1.93", "Se 0.01 1.77 -1.40", "Mo 1.68 2.90 0.08", "Se 3.35 1.93 1.71", "Se 3.27 1.88 -1.61", "Mo -1.74 -2.88 0.06", "Se 0.01 -3.80 1.66", "Se -0.01 -3.72 -1.62", "Mo 1.73 -2.88 0.03", "Se 3.38 -3.90 1.64", "Se 3.32 -3.81 -1.68", "Se -5.11 -0.98 1.68", "Se -4.96 -0.95 -1.65", "Mo -3.41 0.00 0.11", "Se -2.05 -1.17 1.96", "Se -1.60 -0.89 -1.32"], "deepest_minimum": ["Sn 0.02 0.02 0.00", "Mo 3.44 0.02 0.00", "Se 5.02 -0.97 1.68", "Se 5.02 -0.97 -1.68", "Se -3.29 1.90 1.63", "Se -3.29 1.90 -1.63", "Se 1.80 -1.02 1.67", "Se 1.80 -1.02 -1.67", "Mo -1.68 3.00 0.00", "Se 0.01 2.07 1.67", "Se 0.01 2.07 -1.67", "Mo 1.74 2.97 0.00", "Se 3.33 1.92 1.65", "Se 3.33 1.92 -1.65", "Mo -1.78 -2.98 0.00", "Se 0.00 -3.80 1.63", "Se 0.00 -3.80 -1.63", "Mo 1.76 -2.95 0.00", "Se 3.36 -3.86 1.69", "Se 3.36 -3.86 -1.69", "Se -5.05 -0.99 1.69", "Se -5.05 -0.99 -1.69", "Mo -3.47 -0.05 0.00", "Se -1.83 -1.05 1.66", "Se -1.83 -1.06 -1.66"], "top_of_the_path": ["Sn 0.00 0.00 2.00", "Mo 3.42 -0.03 0.10", "Se 5.12 -0.99 1.68", "Se 4.94 -0.95 -1.67", "Se -3.35 1.94 1.71", "Se -3.25 1.87 -1.58", "Se 2.15 -1.24 1.99", "Se 1.58 -0.91 -1.33", "Mo -1.69 2.97 0.10", "Se 0.00 2.47 1.99", "Se 0.00 1.83 -1.33", "Mo 1.69 2.97 0.10", "Se 3.35 1.94 1.71", "Se 3.25 1.87 -1.58", "Mo -1.73 -2.95 0.10", "Se 0.00 -3.87 1.71", "Se 0.00 -3.75 -1.58", "Mo 1.73 -2.95 0.10", "Se 3.42 -3.94 1.68", "Se 3.29 -3.80 -1.67", "Se -5.12 -0.99 1.68", "Se -4.94 -0.95 -1.67", "Mo -3.42 -0.03 0.10", "Se -2.14 -1.24 1.99", "Se -1.58 -0.91 -1.33"]}, "run_times": ["relaxation with r²SCAN+rVV10 in our DFT code (3 atoms): 7 s on 8 vCPUs (AMD EPYC).", "starting structures, relaxed by the learned potential PET-MAD-S 1.6 (80 atoms): 45 s on 4 vCPUs (AMD EPYC).", "r²SCAN+rVV10 relaxations in our DFT code, with searches for lower electronic states, 25 runs (80 to 81 atoms): 198 to 1,213 s each on 16 vCPUs (AMD EPYC, Intel Xeon).", "a search for resting places and paths, by the learned potential PET-MAD-S 1.6 (81 atoms): 346 s on 8 vCPUs (AMD EPYC).", "r²SCAN+rVV10 climbing elastic band in our DFT code, with a search for lower electronic states at its top (81 atoms): 3,153 s on 16 vCPUs (Intel Xeon).", "single points in our DFT code, with searches for lower electronic states, by r²SCAN+rVV10, rev-vdW-DF2, RPBE, 5 runs (1 to 81 atoms): 136 to 2,401 s each on 16 vCPUs (AMD EPYC, Intel Xeon).", "HSE06+rVV10 single point in our DFT code, started from r²SCAN+rVV10's, with searches for lower electronic states, 3 runs (81 atoms): 117 to 140 s each on one H100.", "single points in our DFT code, with searches for lower electronic states, by r²SCAN+rVV10 (80 atoms): 781 s on 16 vCPUs (Intel Xeon).", "HSE06+rVV10 single point in our DFT code, started from r²SCAN+rVV10's, with searches for lower electronic states, 2 runs (1 to 80 atoms): 23 to 81 s each on one H200.", "r²SCAN+rVV10 relaxation of the solid metal in our DFT code (2 atoms): 20 s on 8 vCPUs (AMD EPYC)."]}